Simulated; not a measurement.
{"formula": "CuPdF4", "space_group": "P2_1/c", "property": "electric field gradients and quadrupole couplings", "method": {"name": "r²SCAN+U (U = 3 eV on Cu)", "program": "dft", "known_error": "In our tests on 74 crystals, none a known magnet or with a U, 83 quadrupole couplings lay typically 10% from the measured ones, but small ones can be far off, and in four salts with nearly degenerate d orbitals Fe's Mössbauer splittings were mostly 1.6 to 3 times too large."}, "notes": ["The gradients are for atoms at rest. Vzz is the tensor's principal value of largest size. A coupling is the size of eQVzz/h, for the isotope's tabulated quadrupole moment Q (Stone, IAEA, INDC(NDS)-0833, 2021). A site's number counts its element's sites in the structure's order.", "The gradients are those of the magnetic state, whose order, uneven filling of the orbitals or slight distortion can give a site a gradient or an asymmetry that the structure's symmetry forbids. Where it makes a site's atoms differ, the largest is given. An NQR line leaves out the hyperfine field of that order, which would split it.", "The remaining notes are on the crystal's structure and ground state.", "In our tests on five chlorides and bromides, the gap in r²SCAN with a U was up to 1.5 eV too narrow. We have tested no fluoride, whose gap may be several eV too narrow.", "r²SCAN+U can choose the wrong magnetic order, or give one to a crystal that really has none.", "Where Cu is beyond divalent, the gap and the moments can be false: r²SCAN with a U gave both to LaCuO₃, whose films are paramagnetic metals (Wang et al., arXiv:2504.07369, 2025)."], "caution": "Some of these results are doubtful; see the notes after them.", "values": {"sites": {"Cu": {"Vzz_1e21_V_per_m2": -16.3, "asymmetry": 0.08, "Vzz_axis": "at 87° to its shortest bond (to F)", "isotope": "63Cu", "quadrupole_coupling_size_MHz": 86.6, "highest_NQR_line_MHz": 43.3}, "Pd": {"Vzz_1e21_V_per_m2": null}, "F1": {"Vzz_1e21_V_per_m2": 12.5, "asymmetry": 0.83}, "F2": {"Vzz_1e21_V_per_m2": 14.4, "asymmetry": 0.7}}}, "structure": {"cell": {"a": 5.32, "b": 4.408, "c": 6.897, "beta": 105.41}, "sites": [["Cu", "2a", 0, 0, 0], ["Pd", "2d", 0.5, 0, 0.5], ["F", "4e", 0.1465, 0.1791, 0.3741], ["F", "4e", 0.3356, 0.6604, 0.606]], "relaxed_in": "r²SCAN+U (U = 3 eV on Cu)", "starting_structure": "a calculated one from the Open Quantum Materials Database"}, "ground_state": {"method": "r²SCAN+U", "program": "dft", "energy_above_hull_meV_per_atom": 67, "magnetic_order": "ferromagnetic", "kind_of_order_is_decided_in_this_method": false}, "notes_on_the_results": {"notes": ["In 10²¹ V/m², Vzz comes out as −37.1 (asymmetry 0.02) at Pd. That isn't given as a value, since it's what is left of large parts that cancel, on which our codes have disagreed.", "Among the atoms of Cu, Vzz lies along 2 different directions.", "By Löwdin's projections, Cu's d orbitals hold 9.18 electrons, and dxy + dx²−y² − (dxz + dyz)/2 − dz² is −0.72, with z along the axis of Vzz. These counts move charge from anions to cations, so they compare only between sites with like neighbours, and to about 0.03 electron. A positive imbalance makes Vzz more positive, but uneven p orbitals, which aren't counted, often outweigh it.", "Where the asymmetry is near 1, Vzz's sign and axis say little.", "The remaining notes are on the crystal's structure and ground state.", "The magnetic order is undecided, since the lowest states are too close to rank with confidence.", "The gap depends on the order: in r²SCAN+U and on the same k-points, another state, with opposed spins and no net moment, has a gap that is 0.22 eV wider.", "The electrons with a U may settle in several states, and this is the lowest that a search found in this cell."]}, "run_times": {"this_property": ["r²SCAN+U single point with electric field gradients (12 atoms, 288 k-points, spin-polarised): 27 s on 16 vCPUs (AMD EPYC).", "r²SCAN+U single point (12 atoms, 288 k-points, spin-polarised): 37 s on 16 vCPUs (AMD EPYC).", "Together these used 17 vCPU-minutes."]}}